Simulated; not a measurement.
{"formula": "V5Cr4Au", "space_group": "P4/mmm", "property": "magnetic ordering temperature, exchange couplings and magnons", "method": {"name": "r²SCAN linear response, with a classical Monte Carlo", "program": "The DFT code and UppASD 6.0.2"}, "notes": ["The spins are turned slightly, with all the electrons free to relax, and the energy is mapped on E = −Σ J e·e over pairs of unit vectors, so a positive J favours parallel spins.", "The Curie–Weiss temperature is much rougher than an ordering temperature, and can have the wrong sign where couplings compete.", "A coupling's neighbours are the number of such pairs that an atom of its first site has, on average.", "An element's sites are numbered as they come in the structure.", "The values leave out spin–orbit coupling.", "The remaining notes are on the crystal's structure and ground state.", "r²SCAN puts the magnetic metals Cr, Fe and Co too low in energy beside many of their compounds, so one that has been made can seem unstable, most of all where that element is among its competing phases.", "r²SCAN can give a metal moments that are too large, or that the real one lacks, and can choose the wrong order."], "caution": "Some of these results are doubtful; see the notes after them.", "structure": {"cell": {"a": 2.995, "c": 14.965}, "sites": [["V", "1a", 0, 0, 0], ["V", "2g", 0, 0, 0.1941], ["V", "2g", 0, 0, 0.3821], ["Cr", "2h", 0.5, 0.5, 0.0974], ["Cr", "2h", 0.5, 0.5, 0.2928], ["Au", "1d", 0.5, 0.5, 0.5]], "relaxed_in": "r²SCAN", "starting_structure": "a calculated one from the Alexandria database"}, "values": {"curie_temperature_K": 1290, "mean_field_temperature_K": 1970, "curie_weiss_temperature_K": -3240, "model_keeps_the_order": true, "magnon_bandwidth_meV": 749, "mean_spins_with_what_they_induce_μB": {"V1": 1.31, "V2": 1.27, "V3": 1.74, "Cr1": 1.9, "Cr2": 1.7}, "chief_couplings": [{"pair": "V3–Cr2", "distance_Å": 2.5, "neighbours": 4, "spins": "opposed", "J_meV": -116.5}, {"pair": "V2–Cr1", "distance_Å": 2.57, "neighbours": 4, "spins": "opposed", "J_meV": -83.1}, {"pair": "V1–Cr1", "distance_Å": 2.57, "neighbours": 8, "spins": "opposed", "J_meV": -84.1}, {"pair": "V2–Cr2", "distance_Å": 2.58, "neighbours": 4, "spins": "opposed", "J_meV": -83.6}, {"pair": "V2–V3", "distance_Å": 2.81, "neighbours": 1, "spins": "parallel", "J_meV": -52.7}, {"pair": "V1–V2", "distance_Å": 2.91, "neighbours": 2, "spins": "parallel", "J_meV": -36.3}, {"pair": "V2–V2", "distance_Å": 3.0, "neighbours": 4, "spins": "parallel", "J_meV": -31.1}, {"pair": "V3–V3", "distance_Å": 5.51, "neighbours": 4, "spins": "parallel", "J_meV": 10.9}, {"pair": "V1–V1", "distance_Å": 3.0, "neighbours": 4, "spins": "parallel", "J_meV": -37.1}]}, "ground_state": {"method": "r²SCAN", "program": "dft", "energy_above_hull_meV_per_atom": 67, "magnetic_order": "ferrimagnetic"}, "notes_on_the_results": {"notes": ["In this calculation it is a metal. The moment on Au (0.20 μB) counts as induced, and not as a spin. Induced moments are by Hirshfeld's partitioning.", "All of one atom's couplings add up to: V1 +413, V2 +405, V3 +380, Cr1 +592, Cr2 +663 meV. In such a sum each counts as positive where it favours this order. The model fades them out between 12 and 24 Å, and each sum is of the faded ones, though the chief couplings are given whole. Couplings that aren't listed change these sums markedly. In the model, parallel spins lie 696 meV per spin above this order, with the structure held.", "In the model this order is stable against every small turn, so no spiral, canting or other order lies lower.", "Couplings that oppose this order cancel 36% of those that favour it. The Monte Carlo's figure is sensitive to errors in that share.", "The magnons are from linear spin-wave theory without anisotropy, and long waves travel at 110 km/s. The higher magnons would be broadened by the electrons' spin flips.", "The response is on a k-mesh of 648 points, with a smearing of 0.1 eV.", "A metal's distant couplings converge slowly. In our test on 142 metals of up to 16 atoms, by the force theorem, a k-mesh 1.5 times as fine, with the couplings faded out by 36 Å, changed the mean-field temperature by a median 1%. It changed those stiffnesses and magnon speeds that we would give as values by a median 3%, and one in ten by over 14%, and it reversed the order's stability against small turns in 9 of the metals."]}, "run_times": {"this_property": ["r²SCAN single point (10 atoms, 128 k-points, spin-polarised, light settings): 16 s on 4 vCPUs (Intel Xeon).", "r²SCAN single point with exchange couplings (10 atoms, 648 k-points, spin-polarised): 20 min on 8 vCPUs (Intel Xeon).", "UppASD, classical Heisenberg Monte Carlo temperature scan with the model's ground state and spin waves (9 spins and 17,418 couplings per cell, supercells of some thousands of spins): 22 min on 4 vCPUs (AMD EPYC).", "Together these used 4.1 vCPU-hours."]}}